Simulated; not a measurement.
{"formula": "PrHg", "space_group": "Pm-3m", "property": "Bader charges", "method": {"name": "r²SCAN, with Bader's analysis of the density", "program": "our DFT code", "known_error": "In our tests on ten compounds of lanthanides with 4f in the core, our DFT code's charge on the lanthanide was 0.03 to 0.08 e higher than VASP's, and no other element's differed by more."}, "notes": ["A Bader charge is not an oxidation state: in a salt it's usually smaller, and in an alloy it also counts how the atoms share the space.", "Our own script averages the atoms' charges, and gives any maximum of the density on a bond between two like atoms of a non-metal or metalloid to those atoms.", "Electrons between the atoms, as in an electride, count as an atom's unless the density has a maximum there.", "The values leave out spin–orbit coupling.", "The remaining notes are on the crystal's structure and ground state.", "Pr is calculated as trivalent, with its 4f electrons held in the core, so their moment and levels are left out. Its PAW file is pslibrary's, regenerated with an added f projector that was set by agreement with VASP.", "The ground state's values with spin–orbit coupling are our DFT code's without it, plus the changes that VASP finds in r²SCAN, since our DFT code can't add it with our PAW files that hold 4f electrons in the core.", "r²SCAN can give a metal moments that are too large, or that the real one lacks, and can choose the wrong order."], "values": {"mean_charges_e": {"Pr": 1.29, "Hg": -1.29}, "mean_basin_volumes_Å3": {"Pr": 23.9, "Hg": 32.8}}, "structure": {"cell": {"a": 3.843}, "sites": [["Pr", "1a", 0, 0, 0], ["Hg", "1b", 0.5, 0.5, 0.5]], "relaxed_in": "r²SCAN", "starting_structure": "a measured one from the Crystallography Open Database"}, "ground_state": {"method": "r²SCAN", "program": "our DFT code", "energy_above_hull_meV_per_atom": 0, "magnetic_order_without_4f_moments": "ferromagnetic"}, "run_times": {"this_property": ["Our DFT code, r²SCAN single point with Bader charges (2 atoms, 3,456 k-points, spin-polarised): 17 s on 4 vCPUs (AMD EPYC)."]}}